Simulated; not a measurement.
{"formula": "CaLaCuZn", "space_group": "F-43m", "property": "optical response and colour of a metal", "method": {"name": "r²SCAN", "program": "dft", "known_error": "In our tests on 21 metals, its reflectance near 633 nm missed the measured one by 4 percentage points in the median, but by 19 to 28 in copper, TiN and AuAl₂, and in an earlier test by 38 in VN."}, "notes": ["The spectrum is that of independent particles, without local fields or spin–orbit coupling. The free electrons' damping isn't calculated, but taken as 0.1 eV. The transitions between bands are smeared by 0.1 eV, and their lifetimes, which would smooth peaks and dips, are left out.", "A reflectance is a flat surface's at normal incidence, and the colour is that of its mirror reflection in daylight. They and ε are means over polarisations. The film is free-standing and has that mean ε, and the sunlight is AM1.5G. The sphere is far smaller than the wavelength, and a value for a range is a mean over photon energy. The dip is the lowest clear local minimum from 390 to 750 nm, and its place is only rough.", "r²SCAN puts the filled d bands of Cu too high, so any transitions from them begin too low, in a true metal by some tenths of an eV. r²SCAN misplaces the f levels of La, so the transitions from or to them are unreliable.", "The lowest plasmon is taken as the first energy at which ε₁ rises through zero with an ε₂ under 2, or under 5 if that zero is sharp. The strongest peak of energy loss can lie far higher. Over 8 eV ε₁ often grazes zero, so the plasmon can be many eV wide, and another zero could have counted. Its energy hasn't been tested against measurement."], "structure": {"cell": {"a": 7.292}, "sites": [["Ca", "4a", 0, 0, 0], ["La", "4b", 0.5, 0.5, 0.5], ["Cu", "4c", 0.25, 0.25, 0.25], ["Zn", "4d", 0.75, 0.75, 0.75]], "relaxed_in": "r²SCAN", "starting_structure": "a calculated one from the Alexandria database"}, "values": {"unscreened_plasma_energy_of_free_electrons_eV": 3.96, "lowest_plasmon_eV": 11.41, "interband_onset_eV": null, "reflectance_percent": {"450 nm": 51, "550 nm": 53, "633 nm": 51, "650 nm": 51}, "permittivity_at_633_nm": {"ε1": -2.7, "ε2": 13}, "dip_in_reflectance": {"wavelength_nm": 590, "reflectance_percent": 49}, "interband_ε2": {"0.5 eV": 64, "0.75 eV": 31, "1 eV": 22, "1.25 eV": 16, "1.5 eV": 14, "2 eV": 12, "3 eV": 5.9, "5 eV": 6.5}, "plasmonic_quality_−ε1/ε2_at_633_nm": 0.21, "colour_CIELAB": {"L*": 77, "a*": -5, "b*": 1, "C*": 5}, "sunlight_absorbed_by_an_opaque_piece_percent": 41, "daylight_through_a_10_nm_film_percent": 33, "absorption_of_a_small_sphere_in_water_um2_per_um3": {"400 to 700 nm": 28, "700 to 1350 nm": 8.1}, "mean_interband_ε2_from_800_to_2500_nm": 26}, "ground_state": {"method": "r²SCAN", "program": "dft", "energy_above_hull_meV_per_atom": 39, "magnetic_order": "none"}, "notes_on_the_results": {"notes": ["The mean ε₁ first rises through zero at 3.27 eV, but with an ε₂ of 5.5 that is too damped to count as a plasmon. The lowest zero that is sharp, or has little loss, is the plasmon at 11.41 eV.", "Up to 8 eV, the mean ε₂ of the transitions between bands has local peaks of 7.8 at 3.5 eV and 10 at 4.6 eV. It is already over 1 at 0.3 eV, the lowest energy that is looked at, so no onset is given. A clear window, in which it stays under 1 just above the plasmon, is looked for only where the plasmon lies under 5 eV.", "Between 0.5 and 5 eV, a small sphere of it in water absorbs with its most prominent peak at 3.72 eV, where its cross-section for each volume is 60 μm² per μm³ and ε is −1.1 + 5.6i. By 5 eV that cross-section has risen further, to 82. The sphere's plasmon needs ε₁ near −3.5 and a small ε₂."]}, "run_times": {"this_property": ["r²SCAN single point with independent-particle optics (4 atoms, 9×9×9 k-mesh, 72 bands, k·p interpolation between the k-points): 32 s on 4 vCPUs (AMD EPYC)."]}}